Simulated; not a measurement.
{"formula": "Tl3Cd2SnF9", "space_group": "P-3m1", "property": "effective masses", "method": {"name": "r²SCAN without spin–orbit coupling or phonons, as the bare bands' conductivity masses, averaged over each edge's carriers at 300 K", "program": "The DFT code and BoltzTraP2 26.3.1", "known_error": "Without spin–orbit coupling, masses in compounds of Tl, Pb, Bi, Po or At can be far off, and in our tests on two lead chalcogenides were about four times the measured ones or more."}, "notes": ["A carrier's mass is the harmonic mean over directions.", "The distance to the next band is the least at one k-point, among the states within 0.1 eV of the edge.", "Spin–orbit coupling on its heavy atoms can change the masses markedly.", "Coordinates of k are in the reciprocal axes of the conventional cell.", "The remaining notes are on the crystal's structure and ground state.", "Without spin–orbit coupling, the gap in r²SCAN of a halide of Tl or Pb is typically about 10% too narrow.", "With spin–orbit coupling a gap in r²SCAN is usually too narrow, so it needn't be nearer the real one than the gap without."], "structure": {"cell": {"a": 6.276, "c": 8.029}, "sites": [["Tl", "1a", 0, 0, 0], ["Tl", "2d", "1/3", "2/3", 0.2825], ["Cd", "2d", "1/3", "2/3", 0.8343], ["Sn", "1b", 0, 0, 0.5], ["F", "3e", 0.5, 0, 0], ["F", "6i", 0.1627, 0.8373, 0.6904]], "relaxed_in": "r²SCAN", "starting_structure": "a calculated one from the Alexandria database"}, "values": {"electron_mass_mₑ": 1.2, "electron_masses_by_direction_mₑ": {"in the ab plane": 1.5, "along c": 0.87}, "electron_density_of_states_mass_mₑ": 3.4, "effective_density_of_conduction_states_at_300_K_per_cm3": 1.6e+20, "conduction_bottom_at": "near k = (0.31, 0.31, 0.5)", "distance_to_the_next_conduction_band_eV": 0.0, "hole_mass_mₑ": 2.8, "hole_masses_by_direction_mₑ": {"in the ab plane": 2.2, "along c": 5.9}, "hole_density_of_states_mass_mₑ": 4.1, "effective_density_of_valence_states_at_300_K_per_cm3": 2.1e+20, "valence_top_at": "near k = (0.31, 0.31, 0.5)", "distance_to_the_next_valence_band_eV": 2.29}, "ground_state": {"method": "r²SCAN", "program": "dft", "energy_above_hull_meV_per_atom": 62, "magnetic_order": "none"}, "run_times": {"this_property": ["r²SCAN single point with band energies, 3 runs (15 atoms, 36 k-points): from 6 s (bands at 1 k-point) to 17 s (bands at 20 k-points) on 4 vCPUs (Intel Xeon), summing to 39 s.", "r²SCAN single point with band energies, 4 runs (15 atoms, 36 k-points): from 9 s (bands at 254 k-points) to 22 s (bands at 320 k-points) on 16 vCPUs, summing to 62 s.", "BoltzTraP2, band interpolation and Boltzmann transport (15 atoms, 3 bands, 437 irreducible k-points): 13 s on 4 vCPUs (Intel Xeon).", "Together these used 20 vCPU-minutes."]}}